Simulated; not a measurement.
{"formula": "Sc7Cu2Te2", "space_group": "Imm2", "property": "magnetic moments under pressure", "method": {"name": "r²SCAN, from cells of slightly less and more volume with the shape and atoms relaxed, at 0 K", "program": "dft", "known_error": "In our tests of r²SCAN on three strongly magnetic metals, the net moment's fall with pressure was within 12% of the measured one in two of them, but three times too small in YFe₂, and in 29 crystals whose d ln m/d ln V was 1 or more, another meta-GGA found no magnetic order in half, and typically differed by a factor of two in the rest."}, "notes": ["The values leave out spin–orbit coupling."], "caution": "The crystal's structure or ground state is in some doubt; see the notes after the results.", "values": {"log_moment_slope_with_log_volume": 1.41, "hydrostatic_bulk_modulus_GPa": 73.8}, "structure": {"cell": {"a": 3.78, "b": 14.241, "c": 9.035}, "sites": [["Sc", "2a", 0, 0, 0], ["Sc", "4d", 0, 0.1314, 0.4133], ["Sc", "4d", 0, 0.3135, 0.6217], ["Sc", "4d", 0, 0.3546, 0.2652], ["Cu", "4d", 0, 0.2345, 0.9313], ["Te", "2a", 0, 0, 0.6639], ["Te", "2b", 0, 0.5, 0.7613]], "relaxed_in": "r²SCAN", "starting_structure": "a calculated one, made by putting other elements into a structure from the Materials Project or the Crystallography Open Database and relaxing it with the learned potential PET-OMat"}, "ground_state": {"method": "r²SCAN", "program": "dft", "energy_above_hull_meV_per_atom": 18, "magnetic_order": "ferromagnetic", "kind_of_order_is_decided_in_this_method": false}, "notes_on_the_results": {"notes": ["With 2% less and more volume (steps of 0.02 in ln V), and the shape and atoms relaxed, in the same magnetic order, the pressure changes by +1.54 and −1.41 GPa, which is a bulk modulus of 73.8 GPa. Each 1% of volume changes a by 0.35%, b by 0.27% and c by 0.38%.", "The integral of the spin density's size, which is 0.20 μB per atom, changes by −3.05% when squeezed and by +2.58% when stretched, so d ln m/d ln V is 1.41. The net moment changes by −0.041 and +0.032 μB per formula unit.", "The remaining notes are on the crystal's structure and ground state.", "The magnetic order is undecided, since the lowest states are too close to rank with confidence. DFT often gives a metal weak moments that the real one lacks, so this one's may not be real."]}, "run_times": {"this_property": ["r²SCAN relaxation in a fixed cell, 6 runs (11 atoms, 432 k-points, spin-polarised): from 63 s (2 steps) to 3.5 min (3 steps) on 16 vCPUs, summing to 12 min."]}}